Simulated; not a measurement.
{"formula": "GdNiGa4", "space_group": "Cmcm", "property": "relaxed structure and formation energy", "method": {"name": "r²SCAN", "program": "dft", "known_error": "On alloys and other crystals with few anions or none in our tests, it missed measured formation enthalpies by 0.05 eV per atom and volumes by 1.5% on average. Its competing phases and elements may have used one too. Put on one zero, their energies agreed within 0.13 meV per atom in nine of ten, but about one magnetic run in fifty ended in another state."}, "notes": ["A learned potential took the relaxation's first steps, and DFT finished it. No distortion of lower symmetry was looked for, except any that an order of spins or orbitals brings, so the crystal may be unstable against one.", "The hull is built from a list of measured and predicted phases of these elements, in the same method. Most of those were relaxed by a learned potential and then loosely by DFT, which in a few left the potential's cell as it was.", "In our tests the cohesive energies of 22 transition metals missed by 0.4 eV per atom on average, and a compound carries its elements' errors in proportion.", "The states at the Fermi level are averaged over about 0.1 eV.", "A label such as Ga1 counts that element's sites, in the structure's order.", "The formation energy is relative to ferromagnetic hcp Gd, ferromagnetic fcc Ni and α-Ga.", "Our list of phases has no other structure of this formula, so none was compared.", "r²SCAN can choose the wrong magnetic order in a metal."], "structure": {"cell": {"a": 4.086, "b": 15.305, "c": 6.517}, "sites": [["Gd", "4c", 0, 0.383, 0.25], ["Ni", "4c", 0, 0.7237, 0.25], ["Ga", "4a", 0, 0, 0], ["Ga", "4c", 0, 0.5728, 0.25], ["Ga", "8f", 0, 0.1876, 0.0522]], "relaxed_in": "r²SCAN", "before_relaxation": {"source": "a calculated one from the Open Quantum Materials Database", "space_group": "Cmcm", "cell": {"a": 4.11, "b": 15.403, "c": 6.575}, "sites": [["Gd", "4c", 0, 0.3827, 0.25], ["Ni", "4c", 0, 0.7245, 0.25], ["Ga", "4a", 0, 0, 0], ["Ga", "4c", 0, 0.5725, 0.25], ["Ga", "8f", 0, 0.1864, 0.0515]]}}, "values": {"formation_energy_eV_per_atom": -0.556, "energy_above_hull_meV_per_atom": 11, "cohesive_energy_eV_per_atom": 3.89, "band_gap_eV": 0.0, "states_at_fermi_level_per_eV_per_atom": 0.31, "unenhanced_sommerfeld_coefficient_mJ_per_K2_per_mol_of_atoms": 0.72, "density_g_per_cm3": 8.06, "volume_Å3_per_atom": 16.98, "magnetic_order": "antiferromagnetic", "kind_of_order_is_decided_in_this_method": true, "net_moment_μB_per_formula_unit": 0.0, "dimensions_of_bonding": 3, "is_polar": false, "nearest_neighbours_Å": {"Ni–Ga": 2.31, "Ga–Ga": 2.58, "Gd–Ga": 2.9}, "neighbours": {"Gd": "13 Ga at 2.90 to 3.33 Å and 2 Ni at 3.18 Å", "Ni": "7 Ga (1 at 2.31, 2 at 2.39 and 4 at 2.48 Å) and 2 Gd at 3.18 Å", "Ga1": "8 Ga (4 at 2.84, 2 at 2.89 and 2 at 3.26 Å) and 4 Gd at 3.17 Å [cuboctahedron]", "Ga2": "1 Ni at 2.31 Å, 8 Ga (4 at 2.84 and 4 at 2.99 Å) and 3 Gd (1 at 2.90 and 2 at 3.33 Å) [distorted cuboctahedron]", "Ga3": "3 Ni (1 at 2.39 and 2 at 2.48 Å), 6 Ga at 2.58 to 2.99 Å and 3 Gd (2 at 3.04 and 1 at 3.26 Å)"}, "shortest_distances_of_other_pairs_Å": {"Ni–Ni": 3.93}, "lowest_mixture_of_other_formulas": [{"formula": "GdNi3Ga9", "space_group": "R32", "share_of_atoms": 0.433, "formation_energy_eV_per_atom": -0.46, "structure_is_by_analogy": true}, {"formula": "GdGa2", "space_group": "P6/mmm", "share_of_atoms": 0.4, "formation_energy_eV_per_atom": -0.743, "structure_is_from": "the Materials Project"}, {"formula": "Ni2Ga3", "space_group": "P-3m1", "share_of_atoms": 0.167, "formation_energy_eV_per_atom": -0.426, "structure_is_from": "the Materials Project"}], "energy_above_that_mixture_meV_per_atom": 11}, "notes_on_the_results": {"notes": ["The relaxed crystal is itself among the listed phases, one built by analogy with a form of TbNiGa₄."]}, "run_times": {"relaxation_and_ground_state": ["r²SCAN single point, 9 runs (spin-polarised): from 10 s (12 atoms, 48 k-points) to 3.4 min (24 atoms, 240 k-points) on 4 vCPUs, summing to 8.6 min.", "r²SCAN single point, 4 runs (24 atoms, spin-polarised, light settings): from 3 s to 4 s (both of those: 120 k-points) on one H100 GPU, summing to 15 s.", "r²SCAN relaxation, 2 runs (spin-polarised): 4 s (12 atoms, 200 k-points, 6 steps) and 6 s (24 atoms, 240 k-points, 5 steps) on one H100 GPU.", "r²SCAN single point with band energies (24 atoms, 240 k-points, bands at 126 k-points, spin-polarised): 58 s on 16 vCPUs (AMD EPYC).", "Together these used 50 vCPU-minutes and 25 s of an H100."]}}